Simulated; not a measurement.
{"formula": "MnFeIrSi", "space_group": "F-43m", "property": "Bader charges", "method": {"name": "r²SCAN, with Bader's analysis of the density", "program": "our DFT code", "known_error": "In our tests on over 100 crystals, our DFT code's and VASP's mean charges of an element differed by 0.01 e in the median, and by about 0.3 e at most, in perchlorates, where our DFT code's match a calculation with all the electrons."}, "notes": ["A Bader charge is not an oxidation state: in a salt it's usually smaller, and in an alloy it also counts how the atoms share the space.", "Our own script averages the atoms' charges, and gives any maximum of the density on a bond between two like atoms of a non-metal or metalloid to those atoms.", "Electrons between the atoms, as in an electride, count as an atom's unless the density has a maximum there.", "The values leave out spin–orbit coupling.", "The remaining notes are on the crystal's structure and ground state.", "r²SCAN puts the magnetic metals Cr, Fe and Co too low in energy beside many of their compounds, so one that has been made can seem unstable, most of all where that element is among its competing phases.", "r²SCAN can give a metal moments that are too large, or that the real one lacks, and can choose the wrong order."], "caution": "The crystal's structure or ground state is in some doubt; see the notes after the results.", "values": {"mean_charges_e": {"Mn": 0.79, "Fe": 0.11, "Ir": -1.51, "Si": 0.61}, "mean_basin_volumes_Å3": {"Mn": 9.2, "Fe": 10.8, "Ir": 18.7, "Si": 10.6}}, "structure": {"cell": {"a": 5.826}, "sites": [["Mn", "4a", 0, 0, 0], ["Fe", "4c", 0.25, 0.25, 0.25], ["Ir", "4d", 0.75, 0.75, 0.75], ["Si", "4b", 0.5, 0.5, 0.5]], "relaxed_in": "r²SCAN", "starting_structure": "a calculated one from the Open Quantum Materials Database"}, "ground_state": {"method": "r²SCAN", "program": "our DFT code", "energy_above_hull_meV_per_atom": 128, "magnetic_order": "antiferromagnetic"}, "notes_on_the_results": {"notes": ["The remaining notes are on the crystal's structure and ground state.", "In its magnetic order, a distortion strains the crystal by up to 0.7% and shifts atoms by up to 0.04 Å, which is averaged out in the structure that is given."]}, "run_times": {"this_property": ["Our DFT code, r²SCAN single point with Bader charges (8 atoms, 864 k-points, spin-polarised): 67 s on 4 vCPUs (AMD EPYC)."]}}